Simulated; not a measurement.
{"formula": "Ba3SbN", "space_group": "P6_3/mmc", "property": "orbital make-up of the electronic states", "method": {"name": "r²SCAN+rVV10, with Löwdin's projections of the states", "program": "our DFT code", "known_error": "In our tests on 61 crystals, our DFT code and VASP agreed within 0.05 eV on a centre and 1 point on a share nine times in ten, but another choice of orbitals often changes a share by 10 to 60% of itself, and typically moves a centre by 0.1 eV, or by 0.3 for an early metal's d and 0.7 for a metal's p."}, "notes": ["Our DFT code projects the states on free atoms' orbitals, made orthogonal by Löwdin's method, and our own script averages over energy, so counts and shares are approximate.", "A shell's centre is the mean energy of the middle 80% of its filled states, over all its element's atoms, and its marks are the means around their 10% and 90% points. Its count includes its share of the bonds, so a formally empty shell has one too.", "What a shell has below the lowest energy that is counted, as in the 2s bands of N, O and F, is left out, so its count can be short.", "Energies are from the valence-band top, and states are counted down to −12 eV, or −17 for Ba 5p and Sb 5s. A shell may have gaps between its marks, so its centre is a mean and needn't be a level. Weight in a distant band can pull a mark far out, and the centre too.", "The shares of the highest filled and the lowest empty state are means over any states that are degenerate with them. Those within 0.3 eV can differ, since a flatter band nearby can outweigh that state.", "The rest of the states lies in shells that aren't named, such as most elements' outer s, or in no orbital, as between the atoms. Most metals' empty p shells aren't projected on, so their neighbours' counts and shares take in part of that weight.", "The empty d shell of Ba is projected on for the shares, and not for the counts.", "The d shell of Ba is wide enough to take in part of the neighbours' states, so its weight in the filled states can be too high.", "These states are calculated without spin–orbit coupling, which would split Ba 5p and Sb 5p.", "The remaining notes are on the crystal's structure and ground state.", "Without spin–orbit coupling, a narrow gap in r²SCAN+rVV10 of a compound of Sb, Te, Hg or Tl can be too wide as well as too narrow."], "caution": "The crystal's structure or ground state is in some doubt; see the notes after the results.", "structure": {"cell": {"a": 7.529, "c": 6.626}, "sites": [["Ba", "6h", 0.8396, 0.6792, 0.25], ["Sb", "2c", "1/3", "2/3", 0.25], ["N", "2a", 0, 0, 0]], "relaxed_in": "r²SCAN+rVV10", "starting_structure": "a calculated one from the Materials Project"}, "values": {"filled_shells": {"Ba 5p": {"electrons_per_atom": 6.0, "centre_eV": -13.2, "lower_mark_eV": -14.1, "upper_mark_eV": -12.3}, "Sb 5s": {"electrons_per_atom": 1.8, "centre_eV": -7.91, "lower_mark_eV": -8.0, "upper_mark_eV": -7.8}, "Sb 5p": {"electrons_per_atom": 4.8, "centre_eV": -1.12, "lower_mark_eV": -1.8, "upper_mark_eV": -0.6}, "N 2p": {"electrons_per_atom": 4.7, "centre_eV": -1.23, "lower_mark_eV": -1.8, "upper_mark_eV": -0.7}}, "shares_within_0.3_eV_of_the_valence_band_top_percent": {"N 2p": 43, "Sb 5p": 42, "Ba 5d": 10, "the rest": 6}, "shares_within_0.3_eV_of_the_conduction_band_bottom_percent": {"Ba 5d": 91, "Sb 5p": 3, "N 2p": 1, "the rest": 5}, "shares_of_the_highest_filled_state_percent": {"N 2p": 50, "Sb 5p": 44, "the rest": 5}, "shares_of_the_lowest_empty_state_percent": {"Ba 5d": 95, "Sb 5p": 2, "the rest": 3}}, "ground_state": {"method": "r²SCAN+rVV10", "program": "our DFT code", "energy_above_hull_meV_per_atom": 0, "magnetic_order": "none"}, "notes_on_the_results": {"notes": ["The highest energy at which Ba 5p holds most of the states is −12.60 eV, and the next band begins 1.40 eV above that.", "The remaining notes are on the crystal's structure and ground state.", "Learned potentials relaxed some other structures of this formula and put them higher, and DFT didn't calculate them, so one may still be lower."]}, "run_times": {"this_property": ["Our DFT code, r²SCAN+rVV10 single point with density of states, 2 runs (10 atoms, 4×4×4 k-mesh, 9×9×9 k-mesh for the density of states): 9 to 13 s each on 16 vCPUs (AMD EPYC).", "Of these, the runs added for the analysis of the shells used 2.4 vCPU-minutes.", "Of these, the runs added for the analysis of the band edges used 3.5 vCPU-minutes."]}}